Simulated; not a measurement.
{"formula": "Ba3SrNb2O9", "space_group": "P6_3/m", "property": "band gap", "method": {"name": "HSE06, without phonons or spin–orbit coupling, but for the values that name the coupling", "program": "dft"}, "notes": ["HSE06's band edges were sought on its k-mesh, at points where the ground state's bands lie at or near their edges, and where its own levels pointed to a narrower gap. So a place that symmetry doesn't fix is usually taken from those bands, and is only rough.", "Coordinates of k are in the reciprocal axes of the conventional cell."], "structure": {"cell": {"a": 6.077, "c": 15.499}, "sites": [["Ba", "2a", 0, 0, 0.25], ["Ba", "4f", "1/3", "2/3", 0.122], ["Sr", "2b", 0, 0, 0], ["Nb", "4f", "1/3", "2/3", 0.654], ["O", "6h", 0.4754, 0.0425, 0.25], ["O", "12i", 0.1156, 0.354, 0.5993]], "relaxed_in": "r²SCAN", "starting_structure": "a measured one from the Crystallography Open Database"}, "values": {"band_gap_eV": 5.18, "gap_type": "indirect, but nearly direct", "valence_top_at": "near k = (0.1, 0.05, 0)", "conduction_bottom_at": "Γ", "least_direct_gap_eV": 5.19, "least_direct_gap_at": "Γ", "band_gap_with_spin_orbit_eV": 5.17}, "ground_state": {"method": "r²SCAN", "program": "dft", "energy_above_hull_meV_per_atom": 0, "band_gap_eV": 4.12, "magnetic_order": "none"}, "notes_on_the_results": {"notes": ["At their nearest, the two edges' k-points lie 0.15 Å⁻¹ apart.", "The gap with spin–orbit coupling is HSE06's, less the 0.01 eV that the coupling takes from the gap in r²SCAN on this structure."], "on_the_method": {"known_error": "In our tests on 35 oxides of early transition metals to which it gave over 4 eV, HSE06's gap was always wider than the measured one, mostly an edge of absorption, by 1.0 eV on average."}}, "run_times": {"this_property": ["HSE06 single point with band energies (30 atoms, 18 k-points, bands at 5 k-points): 38 s on 16 vCPUs (AMD EPYC).", "r²SCAN+SOC single point with band energies (30 atoms, 32 k-points, with a search for the band edges over many further k-points): 24 s on 16 vCPUs (AMD EPYC).", "Together these used 17 vCPU-minutes.", "Of these, the runs added for a study of the band edges with spin–orbit coupling (methods run: r²SCAN+SOC) used 6.4 vCPU-minutes.", "A calculation may also rest on runs that weren't added for it."]}}